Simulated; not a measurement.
{"formula": "SrV3O7", "space_group": "Pnma", "property": "surface energy and band edges", "of": {"face": "(2 0 1)", "termination": "O, with O at 0.25 Å, 2 O at 0.77 Å, SrO2 at 0.91 Å, SrV at 1.15 Å and V at 1.34 Å beneath it as cut"}, "method": {"name": "r²SCAN+U (U = 1 eV on V) on a slab", "program": "dft"}, "notes": ["The cut isn't flat, but goes round some atoms.", "The cut breaks 6.3 Sr–O (2.58 to 2.72 Å) and 5.0 V–O (1.97 Å) bonds per nm², besides 1.3 Sr–O (3.30 Å) contacts, for the two new faces together.", "The slab is bare and stoichiometric. A learned potential (PET-OMat) chose its cut and starting positions, from which r²SCAN+U relaxed it.", "The remaining notes are on the crystal's structure and ground state.", "r²SCAN+U can choose the wrong magnetic order, or give one to a crystal that really has none.", "A U can give moments to a compound with one d electron that really has none, as it does the metal SrVO₃, and VO₂, whose ions really pair."], "caution": "Some of these results are doubtful; see the notes after them.", "values": {"surface_energy_J_per_m2": null, "ionisation_energy_eV": null, "electron_affinity_eV": null}, "structure": {"cell": {"a": 10.928, "b": 10.469, "c": 5.28}, "sites": [["Sr", "4c", 0.0726, 0.25, 0.2201], ["V", "4c", 0.2929, 0.25, 0.7257], ["V", "8d", 0.1897, 0.5178, 0.7308], ["O", "4c", 0.4414, 0.25, 0.7173], ["O", "8d", 0.0457, 0.5518, 0.7413], ["O", "8d", 0.2272, 0.1201, 0.4919], ["O", "8d", 0.2314, 0.1203, 0.9649]], "relaxed_in": "r²SCAN+U (U = 1 eV on V)", "starting_structure": "a calculated one from the Materials Project", "slab": {"atoms": 132, "thickness_A": 11.4, "surface_cell": {"a": 10.47, "b": 15.2, "gamma": 90.0}}}, "ground_state": {"method": "r²SCAN+U", "program": "dft", "energy_above_hull_meV_per_atom": 10, "magnetic_order": "antiferromagnetic"}, "notes_on_the_results": {"notes": ["More than 3.5 Å below the face, neighbouring atoms move 0.7 Å against each other as the slab relaxes, so it may no longer be a piece of this crystal. So its figures are unreliable, and none is given as a value.", "In the slab, the orbitals that have a U started from the crystal's own filling. The free atoms were slightly shaken. Some or all of the outer V ions ended in another filling than the crystal's. The outer ions' other fillings weren't searched, and one may lie lower."], "on_the_method": {"known_error": "None applies, since it gives no value."}}, "run_times": {"this_property": ["The learned potential PET-OMat, first guess at the structure, which DFT may not use (44 atoms): 9 s on 4 vCPUs (AMD EPYC).", "The learned potential PET-OMat, screening and relaxations of candidate slabs, 4 runs: from 2.1 min (at most 96 atoms, 1 face) to 22 min (at most 200 atoms, 10 faces) on 16 vCPUs, summing to 34 min.", "r²SCAN+U relaxation in a fixed cell, 10 runs (spin-polarised): from 56 s (44 atoms, 8 k-points, cell with vacuum, 5 steps) to 9.8 min (132 atoms, 8 k-points, cell with vacuum, 8 steps) on 16 vCPUs (AMD EPYC), summing to 34 min.", "r²SCAN+U single point, 13 runs (spin-polarised): from 17 s (44 atoms, 24 k-points) to 3.6 min (132 atoms, 8 k-points, cell with vacuum) on 16 vCPUs (AMD EPYC), summing to 15 min.", "r²SCAN+U single point with band energies, 4 runs (spin-polarised): from 15 s (44 atoms, 12 k-points, bands at 1 k-point) to 9.7 min (132 atoms, 8 k-points, bands at 22 k-points, cell with vacuum) on 16 vCPUs (AMD EPYC), summing to 18 min.", "HSE06 single point with band energies (44 atoms, 12 k-points, bands at 2 k-points, spin-polarised): 77 s on 32 vCPUs (AMD EPYC).", "HSE06 single point, 2 runs (44 atoms, 6 k-points, spin-polarised, cell with vacuum): 36 to 56 min each on 16 vCPUs (AMD EPYC).", "HSE06 single point (88 atoms, 3 k-points, spin-polarised, cell with vacuum): 1.9 h on 32 vCPUs (AMD EPYC).", "Together these used 115 vCPU-hours.", "These runs were for 4 cuts of its faces together."]}}